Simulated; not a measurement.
{"formula": "RhSb3", "space_group": "Im-3", "property": "each d shell's own U and V, and the gap and moments with them", "method": {"name": "linear response for U and V, starting from the crystal as relaxed in r²SCAN", "program": "dft", "settings": {"element": "Rh"}, "run_in": "PBEsol+U+V", "as_run": ["The DFT code calculated U and V by linear response in PBEsol, without spin and with no atom moved, and repeated that until they were self-consistent."], "by_quantity": ["band gap: PBEsol with its own U and V"], "in_general": "U, the repulsion within a d shell, and V, that with the ligands' p shells, come from their occupations' response to shifted levels, self-consistently in PBEsol, on the ground state's structure and magnetic order. A U belongs to its functional and orbitals, here the 2+ ions'. Gaps missed measured ones by 0.7 eV on average. A 3d oxide's valence top can be falsely O p, as in LiCoO₂. The DFT code calculates the states, their responses and each U and V. Our own scripts take means, gaps and orbitals' shares from its outputs, and the middle of any V that it gives only as a range.", "caveats": ["U and V are calculated, but the orbitals on which they act were chosen here partly for giving gaps nearer to some measured ones, perhaps including this crystal's."]}, "notes": ["The DFT code calculated U and V by linear response in PBEsol, without spin and with no atom moved, and repeated that until they were self-consistent."], "values": {"mean_U_by_linear_response_in_eV": 6.22, "mean_V_to_the_ligands_by_linear_response_in_eV": 0.43, "band_gap_by_PBEsol+U+V_in_eV": 0, "largest_moment_of_an_atom_by_PBEsol+U+V_in_μB": 0, "d_share_of_the_valence-band_top_by_PBEsol+U+V_in_%": null}, "structure": {"cell": {"a": 9.312}, "sites": [["Rh", "8c", 0.25, 0.25, 0.25], ["Sb", "24g", 0, 0.1543, 0.3397]], "relaxed_in": "r²SCAN", "starting_structure": "a measured one from the Crystallography Open Database"}, "notes_on_the_results": {"notes": ["U: Rh 6.22 eV. V: Rh–Sb 0.43 eV at 2.63 Å.", "Raising the d levels of one Rh atom drives electrons out of its shell at 0.431 per eV with the potential held, and at 0.123 once the other electrons have responded. U is roughly the difference of those two rates' reciprocals.", "Occupations of the natural d orbitals, out of 1: Rh, 8.26 electrons, 0.92 × 3, 0.68 × 2 of each spin.", "Band gap: U and V, the same U alone and plain PBEsol all give none.", "Within 0.3 eV of the Fermi level the states are 39% Sb p, 37% Rh d and 24% other orbitals. Here d is counted on the 2+ ions' orbitals, and the other orbitals are all the rest, such as s bands and the other cations' empty shells.", "The run has no spin, as the ground state has no moments, so its U can't open a Mott gap."]}, "run_times": {"this_calculation": ["PBEsol+U+V self-consistent Hubbard parameters by DFPT with ground states and bands (16 atoms, 3×3×3 k-mesh, 1×1×1 q-mesh): 99 s on 32 vCPUs (Intel Xeon)."]}}